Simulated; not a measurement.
{"material": "amorphous SiO₂/largely crystalline HfO₂ with an oxide layer of 75% Nb and 25% Ge", "family": "dipole layers between amorphous silica and largely crystalline hafnia", "design": {"dopant": "Ge", "codopant": "Nb", "share": 75}, "added_cations_1e14_per_cm2": {"Ge": 1.81, "Nb": 5.44}, "method": "Learned potentials made this structure. NEP89 quenched the two films, and PET-MAD relaxed them, and then, with every mass set to 25 u, melted the middle of the stack at 5000 K, held it at 3200 K for 4.5 ps, cooled it to 1400 K in 9 ps and then to 100 K, and relaxed it. r²SCAN at 500 eV (PAW, Γ point, dipole correction) then relaxed it for up to 12 steps, towards 0.12 eV/Å. Atoms tagged 0 stayed where the potentials put them, and those tagged 2 moved as one body. The undoped stacks' and crystalline oxides' values were calculated beforehand in the DFT code, with the same PAW files. A threshold shift is the vacuum step of a blank, which is the same stack with a layer of HfO₂, less this stack's.", "check_against_measurements": "This method missed its check: for six elements, differences between mean shifts were 0.32 V off, where 0.25 was allowed and predicting no change gives 0.44. That supports a large change's direction, and not its size. The other quantities are unchecked. No measured shift was compared for Ge. No measured shift was compared for Nb.", "limits": "There is no silicon channel, gate metal or fixed charge, and the layer was put at the interface by hand. The potentials have no explicit long-range electrostatics. PET-MAD's energies favour large dipoles more than r²SCAN's do, so it probably exaggerates differences between layers. The slab's free faces can set its gap. The melt's height is fixed by an assumed volume for each oxide, which the added thickness mostly repeats.", "note": "This is one small glass. Its step scatters from glass to glass by 0.6 to 1.2 V, depending on the layer, so only the mean of many is a prediction. A state's shares are as the DFT code divides it among the atoms, and another division would give other shares.", "zero_of_the_shifts": "The blank only adds HfO₂ to HfO₂, which should shift nothing, yet its vacuum step lies 0.26 ± 0.05 V from that of the stack with no layer, for an unknown cause. So the zero of these shifts is unsure by about that much, and those from the blank were mostly more negative than the measured ones. This layer's mean shift is negative from the blank and positive from the stack with no layer, so the calculation doesn't show which way it moves a threshold.", "threshold_shift_of_all_cells_V": {"mean": -0.16, "standard_error": 0.061, "cells": 126, "mean_from_the_stack_with_no_layer": 0.1}, "r2SCAN": {"vacuum_step_hafnia_less_silica_eV": -0.971, "slab_gap_eV": 2.987, "highest_filled_state_shares": {"Si": 0.0, "O": 0.95, "Hf": 0.05, "Nb": 0.0, "Ge": 0.0}, "lowest_empty_state_shares": {"Si": 0.01, "O": 0.32, "Hf": 0.01, "Nb": 0.66, "Ge": 0.0}, "threshold_shift_V": -0.941, "largest_force_left_eV_per_angstrom": 0.085, "dopants": {"Ge": {"effective_coordination_number": 4.37, "oxygen_bond_angstrom": 1.78, "share_of_its_oxygens_on_Si": 0.33, "share_of_its_oxygens_on_Hf": 0.22}, "Nb": {"effective_coordination_number": 4.59, "oxygen_bond_angstrom": 1.911, "share_of_its_oxygens_on_Si": 0.21, "share_of_its_oxygens_on_Hf": 0.42}}, "Si_O_Si_bridges": 44, "oxygens_on_one_Si": 8, "O_O_bonds": 0}, "structure_from_the_learned_potentials": {"cell_angstrom": [10.5, 10.5, 30.0], "elements": "Si Si O O O O Si Si O Si Si Si O O Si O O O O O Si Si Si O Si Si O O Si Si O Si O O O O O Si Si O O O O O O O O O O O Si O Si O O O Si O O O Si O O O O O O O O Si Si O O O O O O O O Hf Hf O Hf Hf O O Hf O O Hf Hf O O O Hf O O O O O O O Hf O O Hf Hf Hf Hf O O Hf Hf O O O Hf Hf O O O O O O Hf O O Hf Hf O O O O Hf O O Hf O O O Hf O Hf O O O O Nb O Nb O O O O Ge O O O O O O O Nb Ge O Nb Nb Nb O O O", "tags": "010100010111011111010101011000001110111100011011101101011010000110011010122222112222222112211212121211111112222112212221112122121212211111221111111111111111111111111111111", "positions_angstrom": [[0.085, 1.847, 6.421], [1.098, 8.204, 9.474], [5.733, 1.923, 9.083], [2.726, 4.192, 12.328], [9.48, 2.924, 5.79], [9.494, 8.159, 6.361], [8.336, 3.964, 6.416], [1.099, 9.02, 12.482], [6.788, 7.422, 6.131], [3.345, 2.991, 11.484], [6.958, 1.89, 10.145], [1.525, 1.392, 13.178], [6.843, 3.628, 5.842], [3.01, 6.616, 11.555], [4.566, 6.786, 11.131], [5.399, 7.41, 12.376], [5.21, 5.315, 10.812], [8.259, 8.264, 10.889], [8.656, 5.58, 6.312], [8.044, 7.175, 13.362], [0.212, 9.227, 6.712], [9.704, 4.701, 11.183], [4.4, 2.756, 8.688], [9.226, 4.21, 12.629], [8.275, 7.118, 6.793], [8.795, 7.134, 9.852], [1.49, 8.918, 10.89], [4.267, 8.167, 5.35], [3.259, 9.254, 6.1], [3.869, 7.798, 8.468], [1.657, 8.867, 5.988], [5.261, 3.991, 6.103], [8.318, 1.877, 13.332], [8.57, 5.703, 10.583], [2.154, 8.505, 13.62], [4.216, 2.88, 5.478], [1.48, 6.01, 13.679], [7.351, 0.685, 12.846], [5.938, 4.142, 11.68], [3.457, 3.241, 9.898], [1.594, 2.156, 5.872], [10.28, 0.24, 6.225], [2.362, 7.375, 8.896], [4.709, 7.781, 9.862], [0.734, 0.054, 12.809], [8.092, 7.309, 8.413], [8.352, 1.55, 9.422], [2.448, 1.715, 11.85], [7.07, 3.388, 10.811], [3.715, 9.208, 7.67], [9.4, 3.038, 13.734], [6.452, 4.816, 13.058], [5.203, 6.975, 6.029], [5.812, 6.719, 15.031], [8.313, 3.641, 7.997], [8.095, 9.781, 13.048], [8.639, 8.388, 12.471], [0.012, 2.103, 8.022], [10.38, 7.186, 9.652], [4.516, 6.73, 7.468], [3.172, 1.799, 6.149], [5.078, 5.465, 5.403], [3.427, 1.845, 7.76], [0.645, 5.414, 11.305], [9.962, 3.503, 10.137], [3.462, 0.288, 5.592], [4.916, 3.97, 7.715], [0.731, 7.275, 16.092], [6.834, 0.801, 11.317], [9.313, 2.744, 8.891], [1.945, 5.578, 12.206], [0.502, 9.185, 8.33], [0.429, 9.618, 20.787], [4.259, 4.291, 22.838], [1.782, 2.536, 24.595], [4.591, 6.041, 24.649], [9.841, 2.534, 24.65], [1.783, 6.038, 24.596], [6.459, 3.997, 16.404], [6.47, 4.286, 20.586], [3.148, 9.538, 23.122], [7.031, 9.539, 24.594], [5.736, 7.787, 24.224], [0.485, 4.283, 24.225], [4.259, 0.789, 22.838], [1.731, 7.788, 22.637], [0.484, 7.784, 24.224], [9.286, 2.917, 17.806], [3.864, 3.056, 17.301], [0.487, 0.784, 24.225], [8.399, 9.537, 23.122], [0.324, 5.752, 20.566], [5.019, 5.922, 17.416], [9.511, 0.785, 22.837], [9.441, 9.492, 19.351], [6.982, 7.784, 22.637], [2.788, 0.711, 19.104], [1.782, 9.536, 24.595], [8.144, 5.751, 20.959], [7.033, 6.039, 24.597], [7.457, 4.345, 18.854], [2.922, 9.444, 21.068], [4.052, 6.189, 19.247], [9.056, 3.688, 15.184], [5.615, 6.244, 20.62], [4.012, 9.537, 19.462], [1.808, 4.425, 20.496], [3.148, 6.04, 23.123], [5.734, 0.787, 24.225], [4.59, 9.537, 24.649], [7.029, 2.536, 24.594], [4.127, 2.346, 19.229], [1.398, 7.737, 20.524], [9.842, 6.035, 24.647], [1.731, 4.287, 22.639], [10.465, 0.732, 18.886], [8.398, 2.534, 23.123], [8.399, 6.035, 23.122], [4.588, 2.54, 24.65], [5.665, 9.558, 20.675], [2.837, 2.548, 20.872], [8.179, 9.558, 21.003], [9.509, 4.283, 22.838], [8.102, 2.668, 20.921], [3.149, 2.539, 23.122], [6.981, 0.786, 22.638], [0.363, 2.984, 20.274], [5.734, 4.288, 24.226], [9.351, 4.388, 19.808], [6.979, 4.288, 22.639], [4.981, 0.755, 16.249], [1.731, 0.789, 22.638], [9.51, 7.786, 22.835], [6.835, 7.819, 20.425], [5.563, 2.3, 20.678], [4.721, 4.245, 19.542], [6.876, 0.803, 20.517], [6.491, 9.177, 16.645], [4.26, 7.789, 22.836], [9.841, 9.534, 24.649], [1.264, 1.009, 20.44], [2.908, 6.158, 21.044], [9.521, 7.338, 17.33], [5.372, 0.69, 18.693], [4.63, 3.234, 14.65], [9.448, 9.454, 17.217], [7.784, 0.341, 18.738], [8.292, 4.369, 16.85], [8.086, 7.867, 18.894], [9.52, 1.067, 17.101], [7.706, 1.163, 16.284], [0.448, 2.541, 13.513], [3.231, 5.565, 15.556], [2.484, 4.986, 18.759], [6.538, 0.341, 17.282], [0.136, 7.874, 18.968], [5.281, 8.017, 18.666], [3.695, 8.206, 16.064], [9.694, 5.388, 18.078], [8.152, 6.212, 16.348], [2.702, 1.102, 14.295], [5.926, 0.661, 13.652], [4.533, 1.406, 14.638], [6.466, 6.518, 13.441], [4.892, 2.909, 11.996], [4.575, 4.349, 16.257], [2.177, 7.126, 15.041], [5.361, 7.693, 16.598], [0.168, 1.194, 15.833], [10.222, 8.197, 12.664], [2.816, 7.901, 19.066]]}, "structure_after_r2SCAN": {"cell_angstrom": [10.5, 10.5, 30.0], "elements": "Si Si O O O O Si Si O Si Si Si O O Si O O O O O Si Si Si O Si Si O O Si Si O Si O O O O O Si Si O O O O O O O O O O O Si O Si O O O Si O O O Si O O O O O O O O Si Si O O O O O O O O Hf Hf O Hf Hf O O Hf O O Hf Hf O O O Hf O O O O O O O Hf O O Hf Hf Hf Hf O O Hf Hf O O O Hf Hf O O O O O O Hf O O Hf Hf O O O O Hf O O Hf O O O Hf O Hf O O O O Nb O Nb O O O O Ge O O O O O O O Nb Ge O Nb Nb Nb O O O", "tags": "010100010111011111010101011000001110111100011011101101011010000110011010122222112222222112211212121211111112222112212221112122121212211111221111111111111111111111111111111", "positions_angstrom": [[0.085, 1.847, 6.421], [1.092, 8.198, 9.475], [5.733, 1.923, 9.083], [2.706, 4.187, 12.336], [9.48, 2.924, 5.79], [9.494, 8.159, 6.361], [8.336, 3.964, 6.416], [1.075, 9.012, 12.495], [6.788, 7.422, 6.131], [3.322, 2.986, 11.49], [6.952, 1.892, 10.157], [1.498, 1.389, 13.194], [6.843, 3.628, 5.842], [2.987, 6.611, 11.57], [4.542, 6.786, 11.147], [5.37, 7.404, 12.4], [5.191, 5.316, 10.83], [8.258, 8.259, 10.889], [8.656, 5.58, 6.312], [8.008, 7.16, 13.356], [0.212, 9.227, 6.712], [9.687, 4.692, 11.2], [4.4, 2.756, 8.688], [9.203, 4.194, 12.64], [8.275, 7.118, 6.793], [8.794, 7.128, 9.855], [1.466, 8.902, 10.9], [4.267, 8.167, 5.35], [3.259, 9.254, 6.1], [3.869, 7.798, 8.468], [1.657, 8.867, 5.988], [5.261, 3.991, 6.103], [8.299, 1.866, 13.359], [8.562, 5.699, 10.587], [2.135, 8.499, 13.631], [4.216, 2.88, 5.478], [1.459, 6.0, 13.704], [7.33, 0.68, 12.862], [5.911, 4.138, 11.697], [3.457, 3.233, 9.902], [1.594, 2.156, 5.872], [10.28, 0.24, 6.225], [2.362, 7.375, 8.896], [4.693, 7.778, 9.872], [0.717, 0.048, 12.811], [8.092, 7.309, 8.413], [8.349, 1.558, 9.429], [2.408, 1.723, 11.856], [7.045, 3.388, 10.828], [3.715, 9.208, 7.67], [9.368, 3.036, 13.766], [6.424, 4.808, 13.076], [5.203, 6.975, 6.029], [5.776, 6.706, 15.059], [8.313, 3.641, 7.997], [8.07, 9.77, 13.054], [8.614, 8.376, 12.478], [0.012, 2.103, 8.022], [10.379, 7.173, 9.645], [4.516, 6.73, 7.468], [3.172, 1.799, 6.149], [5.078, 5.465, 5.403], [3.427, 1.845, 7.76], [0.623, 5.416, 11.33], [9.954, 3.506, 10.14], [3.462, 0.288, 5.592], [4.916, 3.97, 7.715], [0.699, 7.269, 16.124], [6.826, 0.801, 11.326], [9.313, 2.744, 8.891], [1.925, 5.573, 12.229], [0.502, 9.185, 8.33], [0.381, 9.624, 20.846], [4.192, 4.307, 22.9], [1.716, 2.551, 24.657], [4.524, 6.056, 24.711], [9.774, 2.549, 24.712], [1.716, 6.054, 24.658], [6.421, 4.0, 16.44], [6.41, 4.303, 20.646], [3.082, 9.553, 23.184], [6.964, 9.555, 24.656], [5.67, 7.802, 24.286], [0.418, 4.298, 24.287], [4.192, 0.804, 22.9], [1.664, 7.804, 22.699], [0.417, 7.8, 24.286], [9.227, 2.906, 17.853], [3.837, 3.1, 17.354], [0.42, 0.799, 24.287], [8.332, 9.552, 23.184], [0.269, 5.744, 20.628], [4.957, 5.92, 17.464], [9.444, 0.801, 22.899], [9.399, 9.493, 19.413], [6.915, 7.8, 22.699], [2.744, 0.732, 19.162], [1.716, 9.552, 24.657], [8.082, 5.758, 21.013], [6.966, 6.055, 24.659], [7.397, 4.352, 18.906], [2.875, 9.48, 21.119], [3.989, 6.201, 19.297], [9.016, 3.684, 15.214], [5.562, 6.27, 20.658], [3.958, 9.557, 19.508], [1.767, 4.428, 20.564], [3.081, 6.056, 23.185], [5.667, 0.802, 24.287], [4.524, 9.552, 24.711], [6.962, 2.552, 24.656], [4.075, 2.372, 19.285], [1.343, 7.739, 20.591], [9.775, 6.05, 24.709], [1.664, 4.303, 22.701], [10.425, 0.732, 18.946], [8.331, 2.55, 23.185], [8.332, 6.05, 23.184], [4.522, 2.556, 24.712], [5.61, 9.579, 20.705], [2.786, 2.553, 20.938], [8.127, 9.57, 21.06], [9.442, 4.298, 22.9], [8.049, 2.678, 20.981], [3.082, 2.555, 23.184], [6.914, 0.802, 22.7], [0.315, 2.986, 20.333], [5.667, 4.304, 24.288], [9.303, 4.389, 19.87], [6.912, 4.304, 22.701], [4.956, 0.781, 16.277], [1.664, 0.805, 22.7], [9.443, 7.801, 22.897], [6.784, 7.833, 20.474], [5.507, 2.3, 20.723], [4.64, 4.264, 19.652], [6.833, 0.822, 20.573], [6.422, 9.184, 16.704], [4.193, 7.804, 22.898], [9.774, 9.55, 24.711], [1.226, 1.011, 20.499], [2.854, 6.167, 21.103], [9.496, 7.326, 17.383], [5.33, 0.728, 18.721], [4.594, 3.222, 14.673], [9.411, 9.441, 17.278], [7.74, 0.338, 18.791], [8.255, 4.36, 16.901], [8.04, 7.866, 18.949], [9.496, 1.05, 17.152], [7.68, 1.151, 16.324], [0.416, 2.528, 13.552], [3.216, 5.584, 15.557], [2.416, 4.996, 18.815], [6.502, 0.351, 17.331], [0.078, 7.862, 19.041], [5.221, 8.02, 18.701], [3.652, 8.195, 16.114], [9.65, 5.369, 18.126], [8.112, 6.214, 16.406], [2.671, 1.093, 14.306], [5.914, 0.661, 13.675], [4.507, 1.397, 14.654], [6.429, 6.508, 13.472], [4.865, 2.905, 12.012], [4.548, 4.358, 16.276], [2.147, 7.131, 15.065], [5.322, 7.682, 16.646], [0.136, 1.198, 15.882], [10.196, 8.194, 12.684], [2.76, 7.917, 19.146]]}, "run_times": ["melt and quench of 2 cells with the learned potential PET-MAD, 64 runs (171 atoms): 3,231 to 6,951 s each on 4 vCPUs (AMD EPYC).", "r²SCAN relaxation, 127 runs (171 atoms): 97 to 907 s each on 16 vCPUs (AMD EPYC, Intel Xeon).", "HSE06 single point, 4 runs (171 atoms): 388 to 1,281 s each on 16 vCPUs (AMD EPYC, Intel Xeon)."]}